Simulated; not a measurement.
{"formula": "Au3SbS3", "space_group": "R3c", "property": "relaxed structure and formation energy", "method": {"name": "r²SCAN", "program": "our DFT code", "known_error": "On compounds other than oxides and halides in our tests, it missed measured formation enthalpies by 0.06 eV per atom and volumes by 1.6% on average."}, "notes": ["A learned potential took the relaxation's first steps, and DFT finished it. No distortion of lower symmetry was looked for, except any that an order of spins or orbitals brings, so the crystal may be unstable against one.", "The values with spin–orbit coupling rest on a further run, with no atom moved. All the others leave it out. In our tests on six compounds, our DFT code and VASP differed by 0.01 eV per atom on average in the coupling's effect on the formation energy.", "The hull is built from a list of measured and predicted phases of these elements, in the same method. Most of those were relaxed by a learned potential and then loosely by DFT, which in a few left the potential's cell as it was.", "In our tests the cohesive energies of 22 transition metals missed by 0.4 eV per atom on average, and a compound carries its elements' errors in proportion.", "The formation energy is relative to fcc Au, rhombohedral Sb and orthorhombic S₈.", "The gap in r²SCAN is typically 20 to 30% too narrow, by our tests."], "caution": "Some of these results are doubtful; see the notes after them.", "values": {"formation_energy_eV_per_atom": -0.177, "energy_above_hull_meV_per_atom": 3, "cohesive_energy_eV_per_atom": 3.27, "band_gap_eV": 1.54, "gap_is_direct": false, "least_direct_gap_eV": 1.82, "density_g_per_cm3": 8.38, "volume_Å3_per_atom": 22.91, "magnetic_order": "none", "formation_energy_with_spin_orbit_eV_per_atom": -0.158, "band_gap_with_spin_orbit_eV": 1.45, "least_direct_gap_with_spin_orbit_eV": 1.63, "dimensions_of_bonding": 3, "is_polar": true, "nearest_neighbours_Å": {"Au–S": 2.32, "Sb–S": 2.53}, "neighbours": {"Au": "2 S at 2.32 Å (175° apart) and 1 Sb at 3.28 Å [1 more S at 3.31 Å]", "Sb": "3 S at 2.53 Å and 3 Au at 3.28 Å", "S": "2 Au at 2.32 Å and 1 Sb at 2.53 Å"}, "shortest_distances_of_other_pairs_Å": {"Au–Au": 3.52}, "lowest_mixture_of_other_formulas": [{"formula": "Au2S", "space_group": "Pn-3m", "share_of_atoms": 0.643, "formation_energy_eV_per_atom": -0.112, "structure_is_from": "the Materials Project"}, {"formula": "Sb2S3", "space_group": "Pnma", "share_of_atoms": 0.357, "formation_energy_eV_per_atom": -0.304, "structure_is_from": "the Materials Project"}], "energy_above_that_mixture_meV_per_atom": 3}, "structure": {"cell": {"a": 10.95, "c": 9.265}, "sites": [["Au", "18b", 0.0629, 0.281, 0], ["Sb", "6a", 0, 0, 0.3147], ["S", "18b", 0.2103, 0.4445, 0.8309]], "relaxed_in": "r²SCAN", "before_relaxation": {"source": "a guess, made by putting other elements into another crystal's structure, and relaxing or resizing it with learned potentials", "space_group": "R3c", "cell": {"a": 10.82, "c": 9.292}, "sites": [["Au", "18b", 0.0561, 0.2739, 0], ["Sb", "6a", 0, 0, 0.3277], ["S", "18b", 0.2131, 0.4419, 0.8366]]}}, "notes_on_the_results": {"notes": ["Learned potentials relaxed some other structures of this formula and put them higher, and DFT didn't calculate them, so one may still be lower. The nearest is in space group P2_1/c, and is estimated to lie about 50 meV per atom higher.", "The relaxed crystal is itself among the listed phases, one built by analogy with a form of Ag₃SbS₃.", "No moments survive from a start with parallel spins.", "The band gap is indirect, from Γ to a point near k = (0.44, 0, 0.14). The least direct gap lies at a point near k = (0.36, 0, 0.12). Here k is in the reciprocal axes of the conventional cell."]}, "run_times": {"relaxation_and_ground_state": ["The learned potential PET-MAD, first guess at the structure, which DFT may not use (14 atoms): 8 s on 4 vCPUs (AMD EPYC).", "Our DFT code, r²SCAN single point, 3 runs (14 atoms): from 7 s (3×3×3 k-mesh) to 83 s (54 k-points, spin-polarised) on 4 vCPUs, summing to 1.9 min.", "Our DFT code, r²SCAN relaxation (14 atoms, 54 k-points, 8 steps): 2.8 min on 4 vCPUs (AMD EPYC).", "Our DFT code, r²SCAN single point with band energies, 4 runs (14 atoms, 54 k-points): from 38 s (bands at 22 k-points) to 98 s (bands at 40 k-points) on 4 vCPUs (AMD EPYC), summing to 3.7 min.", "Our DFT code, r²SCAN+SOC single point with band energies (14 atoms, 3×3×3 k-mesh, bands at 11 k-points): 31 s on 16 vCPUs (AMD EPYC).", "Together these used 43 vCPU-minutes."]}}